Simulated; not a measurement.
{"formula": "LiNbF6", "space_group": "R-3", "property": "Bader charges", "method": {"name": "r²SCAN, with Bader's analysis of the density", "program": "our DFT code", "known_error": "In our tests on over 100 crystals, our DFT code's and VASP's mean charges of an element differed by 0.01 e in the median, and by about 0.3 e at most, in perchlorates, where our DFT code's match a calculation with all the electrons."}, "notes": ["A Bader charge is not an oxidation state: in a salt it's usually smaller, and in an alloy it also counts how the atoms share the space.", "Our own script averages the atoms' charges, and gives any maximum of the density on a bond between two like atoms of a non-metal or metalloid to those atoms.", "The remaining notes are on the crystal's structure and ground state.", "The gap of a halide in r²SCAN is typically 25 to 35% too narrow, by our tests."], "values": {"mean_charges_e": {"Li": 0.93, "Nb": 3.18, "F": -0.69}, "mean_basin_volumes_Å3": {"Li": 2.9, "Nb": 8.5, "F": 15.5}}, "structure": {"cell": {"a": 5.203, "c": 13.611}, "sites": [["Li", "3a", 0, 0, 0], ["Nb", "3b", 0, 0, 0.5], ["F", "18f", 0.0091, 0.4027, 0.2475]], "relaxed_in": "r²SCAN", "starting_structure": "a calculated one from the Materials Project"}, "ground_state": {"method": "r²SCAN", "program": "our DFT code", "energy_above_hull_meV_per_atom": 0, "magnetic_order": "none"}, "run_times": {"this_property": ["Our DFT code, r²SCAN single point with Bader charges (8 atoms, 7×7×7 k-mesh): 7 s on 4 vCPUs (AMD EPYC)."]}}